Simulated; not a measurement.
{"formula": "CaPd2CuAs", "space_group": "P4/nmm", "property": "band gap", "method": {"name": "HSE06, without phonons or spin–orbit coupling", "program": "dft", "known_error": "In our tests HSE06 closed several narrow gaps, of up to 0.3 eV, and an optical one of 0.75 eV. A zero can also be false where the real crystal has a lower symmetry."}, "values": {"band_gap_eV": 0.0}, "structure": {"origin_choice": 2, "cell": {"a": 5.85, "c": 5.212}, "sites": [["Ca", "2a", 0.75, 0.25, 0], ["Pd", "4e", 0, 0, 0.5], ["Cu", "2c", 0.25, 0.25, 0.2047], ["As", "2c", 0.25, 0.25, 0.766]], "relaxed_in": "r²SCAN", "starting_structure": "a calculated one, made by putting other elements into a structure from the Materials Project or the Crystallography Open Database and relaxing it with the learned potential PET-OMat"}, "ground_state": {"method": "r²SCAN", "program": "dft", "energy_above_hull_meV_per_atom": 34, "band_gap_eV": 0.0, "magnetic_order": "none"}, "run_times": {"this_property": ["HSE06 single point with band energies (10 atoms, 5×5×5 k-mesh, bands at 10 k-points): 67 s on 16 vCPUs (Intel Xeon)."]}}